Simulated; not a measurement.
{"formula": "SrHfO3", "space_group": "Cmcm", "property": "band gap under pressure", "method": {"name": "r²SCAN, from cells of slightly less and more volume with the shape and atoms relaxed, at 0 K", "program": "dft", "known_error": "In our tests of r²SCAN on nine mostly stiff crystals without moments, the gap's dE/d ln V was on average 1.0 eV from the measured one and its dE/dP 7 meV per GPa, though a soft crystal's error per GPa can be many times that."}, "notes": ["The slopes leave out spin–orbit coupling, which can change them.", "The remaining notes are on the crystal's structure and ground state.", "The gap in r²SCAN is typically 20 to 30% too narrow, by our tests."], "caution": "Some of these results are doubtful; see the notes after them.", "structure": {"cell": {"a": 8.13, "b": 8.225, "c": 8.183}, "sites": [["Sr", "4c", 0, 0.0065, 0.25], ["Sr", "4c", 0, 0.51, 0.25], ["Hf", "8d", 0.25, 0.25, 0], ["O", "8e", 0.2143, 0, 0], ["O", "8f", 0, 0.2832, 0.0434], ["O", "8g", 0.2053, 0.746, 0.25]], "relaxed_in": "r²SCAN", "starting_structure": "a calculated one from the Materials Project"}, "values": {"gap_slope_with_pressure_meV_per_GPa": 17.6, "gap_slope_with_log_volume_eV": -2.94, "least_direct_gap_slope_with_log_volume_eV": -3.11, "hydrostatic_bulk_modulus_GPa": 167}, "ground_state": {"method": "r²SCAN", "program": "dft", "energy_above_hull_meV_per_atom": 0, "band_gap_eV": 4.58, "band_gap_with_spin_orbit_eV": 4.54, "magnetic_order": "none"}, "notes_on_the_results": {"notes": ["With 2% less and more volume (steps of 0.02 in ln V), and the shape and atoms relaxed, the pressure changes by +3.47 and −3.20 GPa, which is a bulk modulus of 167 GPa. Each 1% of volume changes a by 0.38%, b by 0.29% and c by 0.34%.", "The r²SCAN gap changes by +59 meV when squeezed and by −58 meV when stretched, so dE/d ln V is −2.94 eV and dE/dP is 17.6 meV per GPa.", "The least direct gap changes by +63 meV when squeezed and by −61 meV when stretched, so its dE/d ln V is −3.11 eV and its dE/dP is 18.7 meV per GPa.", "A small strain leads to a lower energy, so the structure may be unstable, and these results are for it with its symmetry kept."]}, "run_times": {"this_property": ["r²SCAN relaxation in a fixed cell, 8 runs (20 atoms, 150 k-points): from 15 s (3 steps) to 21 s (4 steps) on 16 vCPUs (AMD EPYC), summing to 2.3 min.", "r²SCAN single point with band energies, 3 runs (20 atoms, 32 k-points, bands at 42 k-points): 9 to 10 s each on 16 vCPUs (AMD EPYC), summing to 28 s.", "Together these used 45 vCPU-minutes."]}}